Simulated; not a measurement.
{"formula": "La2Au4Ga3Sn", "space_group": "P-4m2", "property": "relaxed structure and formation energy", "method": {"name": "r²SCAN", "program": "our DFT code", "known_error": "On alloys and other crystals with few anions or none in our tests, it missed measured formation enthalpies by 0.05 eV per atom and volumes by 1.5% on average. Its competing phases and elements may have used any of our builds. Put on one zero, their energies agreed within 0.13 meV per atom in nine of ten, but about one magnetic run in fifty ended in another state."}, "notes": ["A learned potential took the relaxation's first steps, and DFT finished it. No distortion of lower symmetry was looked for, except any that an order of spins or orbitals brings, so the crystal may be unstable against one.", "The values with spin–orbit coupling rest on a further run, with no atom moved. All the others leave it out. In our tests on six compounds, our DFT code and VASP differed by 0.01 eV per atom on average in the coupling's effect on the formation energy.", "The hull is built from a list of measured and predicted phases of these elements, in the same method. Most of those were relaxed by a learned potential and then loosely by DFT, which in a few left the potential's cell as it was.", "In our tests the cohesive energies of 22 transition metals missed by 0.4 eV per atom on average, and a compound carries its elements' errors in proportion.", "The states at the Fermi level are averaged over about 0.1 eV.", "A label such as Au1 counts that element's sites, in the structure's order.", "The formation energy is relative to double hcp La, fcc Au, α-Ga and grey Sn.", "Our list of phases has no other structure of this formula, so none was compared.", "r²SCAN puts grey tin, the reference for Sn, about 0.1 eV per atom too far below white tin, the metal (against the real difference in Mehl et al., arXiv:2010.07168). So a metal's formation energy can be about 0.1 eV too high for each Sn atom, as our fit to measured intermetallics also finds, with a wide scatter. That changes its energy above the hull only where elemental Sn is a competing phase."], "values": {"formation_energy_eV_per_atom": -0.732, "energy_above_hull_meV_per_atom": 11, "cohesive_energy_eV_per_atom": 4.06, "band_gap_eV": 0.0, "states_at_fermi_level_per_eV_per_atom": 0.46, "unenhanced_sommerfeld_coefficient_mJ_per_K2_per_mol_of_atoms": 1.08, "density_g_per_cm3": 10.65, "volume_Å3_per_atom": 21.73, "magnetic_order": "none", "formation_energy_with_spin_orbit_eV_per_atom": -0.754, "band_gap_with_spin_orbit_eV": 0.0, "states_at_fermi_level_with_spin_orbit_per_eV_per_atom": 0.43, "dimensions_of_bonding": 3, "is_polar": false, "nearest_neighbours_Å": {"Au–Ga": 2.51, "Au–Sn": 2.72, "La–Ga": 3.4}, "neighbours": {"La": "6 Ga (4 at 3.40 and 2 at 3.61 Å), 8 Au at 3.42 Å and 2 Sn at 3.61 Å", "Au1 and Au2": "4 Ga at 2.62 Å, 4 Au at 3.17 Å and 4 La at 3.42 Å [distorted cuboctahedron]", "Au3": "3 Ga (1 at 2.51 and 2 at 2.72 Å), 2 Sn at 2.72 Å and 4 La at 3.42 Å", "Ga1": "4 Au at 2.72 Å, 4 Sn at 3.17 Å and 4 La at 3.61 Å [distorted cuboctahedron]", "Ga2": "5 Au (1 at 2.51 and 4 at 2.62 Å) and 4 La at 3.40 Å", "Sn": "4 Au at 2.72 Å, 4 Ga at 3.17 Å and 4 La at 3.61 Å [distorted cuboctahedron]"}, "lowest_mixture_of_other_formulas": [{"formula": "LaAu2Ga2", "space_group": "P4/nmm", "share_of_atoms": 0.5, "formation_energy_eV_per_atom": -0.76, "structure_is_from": "Alexandria"}, {"formula": "LaAu2GaSn", "space_group": "P4/nmm", "share_of_atoms": 0.5, "formation_energy_eV_per_atom": -0.724, "structure_is_from": "OQMD"}], "energy_above_that_mixture_meV_per_atom": 11}, "structure": {"cell": {"a": 4.483, "c": 10.814}, "sites": [["La", "2g", 0, 0.5, 0.2384], ["Au", "1a", 0, 0, 0], ["Au", "1b", 0.5, 0.5, 0], ["Au", "2g", 0, 0.5, 0.6433], ["Ga", "1c", 0.5, 0.5, 0.5], ["Ga", "2g", 0, 0.5, 0.8753], ["Sn", "1d", 0, 0, 0.5]], "relaxed_in": "r²SCAN", "before_relaxation": {"source": "a calculated one from the Alexandria database", "space_group": "P-4m2", "cell": {"a": 4.449, "c": 11.229}, "sites": [["La", "2g", 0, 0.5, 0.2363], ["Au", "1a", 0, 0, 0], ["Au", "1b", 0.5, 0.5, 0], ["Au", "2g", 0, 0.5, 0.6479], ["Ga", "1c", 0.5, 0.5, 0.5], ["Ga", "2g", 0, 0.5, 0.8731], ["Sn", "1d", 0, 0, 0.5]]}}, "notes_on_the_results": {"notes": ["No lower state came from starting with parallel or opposed spins."]}, "run_times": {"relaxation_and_ground_state": ["The learned potential PET-MAD, first guess at the structure, which DFT may not use (10 atoms): 10 s on 4 vCPUs (AMD EPYC).", "Our DFT code, r²SCAN single point, 9 runs: from 11 s (10 atoms, 144 k-points, light settings) to 61 s (20 atoms, 72 k-points, spin-polarised, light settings) on 4 vCPUs (AMD EPYC), summing to 4.7 min.", "Our DFT code, r²SCAN single point, 2 runs (20 atoms, 72 k-points, spin-polarised, light settings): 21 to 24 s each on 16 vCPUs (AMD EPYC).", "Our DFT code, r²SCAN relaxation, 2 runs (10 atoms, 4 steps): 10 s (196 k-points) and 16 s (384 k-points) on 16 vCPUs (AMD EPYC).", "Our DFT code, r²SCAN single point with band energies (10 atoms, 196 k-points, bands at 121 k-points): 13 s on 16 vCPUs (AMD EPYC).", "Our DFT code, r²SCAN single point with density of states (10 atoms, 147 k-points, 1,176-point k-mesh for the density of states): 15 s on 16 vCPUs (AMD EPYC).", "Our DFT code, r²SCAN+SOC single point with density of states (10 atoms, 147 k-points, 1,176-point k-mesh for the density of states): 46 s on 16 vCPUs (AMD EPYC).", "Together these used 58 vCPU-minutes."]}}